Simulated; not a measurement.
{"formula": "CsH2PO4", "space_group": "P2_1/m", "property": "the elastic constants, and the bulk, shear and Young's moduli", "method": {"name": "small strains, starting from the crystal as relaxed in vdW-DF3-opt2", "program": "VASP 6.6.1", "run_in": "vdW-DF3-opt2", "as_run": ["VASP strained the relaxed crystal, in vdW-DF3-opt2."], "by_quantity": ["bulk modulus: vdW-DF3-opt2, Hill's mean"], "in_general": "The cell is strained slightly along each independent direction, its atoms are relaxed, and the elastic constants are read from the stresses, in the ground state's own method and magnetic order. The moduli are Hill's means for a dense polycrystal at 0 K. They say how a perfect crystal gives at first, and nothing of when it yields or breaks. Our DFT code, VASP or ABINIT gives the forces and stresses, and our own scripts fit the constants to them. Outside our DFT code they also relax the atoms, and they correct VASP's stress for its cutoff.", "caveats": ["In the real crystal, the H of each of the shortest hydrogen bonds lies in one of two places at random. Here it lies midway between them."]}, "notes": ["VASP strained the relaxed crystal, in vdW-DF3-opt2."], "caution": "Some of these results are doubtful; see the notes after them.", "values": {"bulk_modulus_in_GPa": 26, "shear_modulus_in_GPa": 12, "Young's_modulus_in_GPa": 31}, "structure": {"cell": {"a": 4.912, "b": 6.222, "c": 7.82, "beta": 108.53}, "sites": [["Cs", "2e", 0.4733, 0.25, 0.737], ["H", "2a", 0, 0, 0], ["H", "2e", 0.6747, 0.25, 0.3576], ["P", "2e", 0.0275, 0.25, 0.2371], ["O", "2e", 0.3504, 0.25, 0.3233], ["O", "2e", 0.8934, 0.25, 0.3972], ["O", "4f", 0.0881, 0.5449, 0.8769]], "relaxed_in": "vdW-DF3-opt2", "starting_structure": "a calculated one from the Materials Project"}, "notes_on_the_results": {"notes": ["Elastic constants in GPa (atoms relaxed under strains of about 1%, x along a and y in the plane of a and b): C₁₁ = 90.7, C₁₂ = 14.9, C₁₃ = 11.1, C₂₂ = 38.2, C₂₃ = 15.7, C₃₃ = 41.9, C₄₄ = 10.4, C₅₅ = 6.2, C₆₆ = 10.4, C₁₅ = 5.3, C₂₅ = 0.0, C₃₅ = 4.8, C₄₆ = −2.6.", "A polycrystal, by Hill's mean: bulk modulus 26.2 GPa, shear modulus 11.8 GPa, Young's modulus 30.8 GPa, Poisson's ratio 0.30. The crystal is so anisotropic that the mean is only a rough guide, since Reuss's and Voigt's bounds put the shear modulus between 9.6 and 14.0 GPa."]}, "run_times": {"this_calculation": ["The learned potential PET-OMat, finite-difference Hessian to precondition DFT's relaxation, 9 runs (16 atoms): 8 to 11 s each on 4 vCPUs, summing to 88 s.", "VASP, vdW-DF3-opt2 relaxation in a fixed cell for the elastic constants, 9 runs (16 atoms, 90 k-points): from 2.5 min to 5.9 min (both of those: 4 steps) on 32 vCPUs, summing to 36 min.", "Together these used 19 vCPU-hours."]}}